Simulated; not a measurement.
{"title": "SiH₂Cl* → SiHCl* + H*, at the two atoms of one dimer (Ge–SiH₂Cl and Ge–Cl) on Ge(001)-2×1, strained by +1.5% in its plane", "sort": "decomposition of an adsorbed fragment", "process": "epitaxy on Ge from the vapour, or its doping, pretreatment or contamination", "equation": "SiH₂Cl* → SiHCl* + H*", "surface": "Ge(001)-2×1, strained by +1.5% in its plane: rows of dimers, eight to a cell. It is clean but for the reacting site. The site is the two atoms of one dimer (Ge and Ge), of which the first bears SiH₂Cl and the second Cl. In the equation, * marks a group on the surface.", "series": [{"series": "decomposition of an adsorbed fragment, as the strain changes (reaction: SiH₂Cl* → SiHCl* + H*; crystal: Ge; face: (001)-2×1; cover of the other sites: none; other atom's group: Cl; at the two atoms of one dimer (Ge–SiH₂Cl and Ge–Cl))", "what_changes": "the strain", "here": "strained by +1.5% in its plane"}, {"series": "decomposition of an adsorbed fragment, as the crystal changes (reaction: SiH₂Cl* → SiHCl* + H*; face: (001)-2×1; cover of the other sites: none; site: the two atoms of one dimer; other atom's group: Cl; strain: strained by +1.5% in its plane)", "what_changes": "the crystal", "here": "Ge, at the two atoms of one dimer (Ge–SiH₂Cl and Ge–Cl)"}, {"series": "decomposition of an adsorbed fragment, as the reaction changes (crystal: Ge; face: (001)-2×1; cover of the other sites: none; other atom's group: Cl; strain: strained by +1.5% in its plane; at the two atoms of one dimer (Ge–SiH₂Cl and Ge–Cl))", "what_changes": "the reaction", "here": "SiH₂Cl* → SiHCl* + H*"}], "method": {"slab": "The slab has 7 atomic layers, and was built, before its strain, at the bulk's r²SCAN+rVV10 lattice constants. Its lowest two layers are held, as is the underside's ending of H. The top's reconstruction and cover were chosen, and weren't tested against others. For this record DFT relaxed all but the 64 held atoms of the slab's 149 (Ge₁₁₂SiH₃₄Cl₂), in a periodic cell of 16.24 by 16.24 Å at 90° (2.64 nm²) that is 25 Å high.", "dft": "Plane-wave PAW DFT in our DFT code, with a cutoff of 510 eV (around which the plane waves fade out), the single k-point (0.25, 0.25), Gaussian smearing of 0.02 eV and a dipole correction. Structures were converged on r²SCAN+rVV10's own forces, to 0.03 eV/Å unless a doubt says otherwise, by our optimiser, in which a learned potential only chooses the next point. Each energy is then a single point with a search for lower electronic states, magnetic ones included. The values in HSE06-D3(BJ), rev-vdW-DF2 and RPBE are such single points on r²SCAN+rVV10's structures, and not those methods' own minima or saddles. RPBE has no dispersion term, so can put a state that dispersion binds, as it does a large adsorbed molecule, far too high.", "search": "Paths were searched with the potential PET-MAD (PET-MAD-S 1.6, learned from r²SCAN without spin), with D3(BJ) added. From 7 choices of reacting atoms it relaxed 112 poses with the bonds half made, tried to climb from 18 of them to saddles, and drove the bonds from 26 other starts, and found 8 paths, repeats included. The choices were of these sorts: the group's H moves to a surface Ge atom that is two bonds from its site, and its Si atom bonds to a surface Ge atom that is bonded to its site; the group's H moves to a surface Ge atom that is two bonds from its site, and its Si atom bonds to a surface Ge atom that is two bonds from its site; the group's H moves to a surface Ge atom that is three or more bonds from its site, and its Si atom bonds to a surface Ge atom that is bonded to its site; the group's H moves to a surface Ge atom that is three or more bonds from its site, and its Si atom bonds to a surface Ge atom that is two bonds from its site. 3 of the lowest paths were then tried in DFT. The record gives one that runs downhill from the gas if there is one, and otherwise the lowest, preferring those without side reactions. Each saddle has a negative curvature in DFT, and was followed down on both sides. A lower path, or another reaction altogether, may exist.", "zero_point_terms": "They are harmonic, from the vibrations of 13 atoms at and around the reacting bonds, with all the others held. Each is for r²SCAN+rVV10's own states, and needn't suit a method whose value is between others.", "warnings": "The optimiser's points go through the program's interface for dynamics, which can warn of a trajectory's energy whenever the search jumps to an unrelated structure. A real change of electronic state at a given structure shows against its single point, and is then listed as a doubt."}, "known_errors": ["This sort of step missed our check against measurements. Against a barrier that we estimated from the measured lifetime of SiH₃ on Si(001) and an assumed prefactor, with zero-point terms added and the lowest of our mechanisms, r²SCAN+rVV10 was 0.34 eV too low (36% of its size). On the same structures the error was 0.34 eV (37%) in HSE06-D3(BJ), 0.53 eV (56%) in rev-vdW-DF2, 0.40 eV (43%) in RPBE.", "In 94 random steps of this kind, a second search with two to four times the tries found a path more than 0.1 eV lower, or one with no barrier, in 6, where barriers averaged 1.0 eV. Six slower ones hadn't ended, and neither search can find a mechanism that wasn't among its routes.", "On our structures, mostly of non-metals, VASP's single points repeated 133 of r²SCAN+rVV10's barriers to 0.008 eV on average (1% of their mean size), and 159 reaction energies to 0.012 eV (1%). A finer k-mesh moved such values by under 0.01 eV on average (under 1%), and by 0.17 eV at most.", "Energies are electronic ones, extrapolated to no smearing, with no zero-point, thermal or entropy terms and no spin–orbit coupling. They hold for this slab and coverage, and the slab's size wasn't varied for this case."], "doubts": ["Some of these results are doubtful; see the notes after them."], "reacting_bonds": {"site_and_mechanism": "the group's H moves to a surface Ge atom that is three or more bonds from its site, and its Si atom bonds to a surface Ge atom that is two bonds from its site", "bonds_to_form": ["H149–Ge10", "Si146–Ge15"], "bonds_to_break": ["Si146–H149"]}, "outcome": "One saddle was found on the path.", "values": [{"quantity": "barrier, for a later part of the step", "definition": "The energy of the saddle less that of the surface before the step. The path itself starts 1.37 eV above the latter, and no barrier between those two was calculated.", "eV": {"r²SCAN+rVV10": 1.38, "HSE06-D3(BJ)": 1.54, "rev-vdW-DF2": 1.32, "RPBE": 1.4}, "agreement": "The slab's 3 methods with dispersion span 0.22 eV, or 16% of r²SCAN+rVV10's value.", "zero_point_term_to_add_eV": {"r²SCAN+rVV10": -0.05}}, {"quantity": "reverse barrier, for a part of the step", "definition": "The energy of the saddle less that of the path's end.", "eV": {"r²SCAN+rVV10": 1.2, "HSE06-D3(BJ)": 1.2, "rev-vdW-DF2": 0.77, "RPBE": 0.9}, "agreement": "The slab's 3 methods with dispersion span 0.43 eV, or 36% of r²SCAN+rVV10's value.", "zero_point_term_to_add_eV": {"r²SCAN+rVV10": -0.04}}, {"quantity": "reaction energy", "definition": "The energy of the path's end less that of the surface before the step. It's negative where the step releases energy. The product is the minimum in which this path ends, relaxed again from a start with unpaired spins, and may not be the lowest.", "eV": {"r²SCAN+rVV10": 0.18, "HSE06-D3(BJ)": 0.35, "rev-vdW-DF2": 0.54, "RPBE": 0.5}, "agreement": "The slab's 3 methods with dispersion agree on the sign, and span 0.36 eV, or 200% of r²SCAN+rVV10's value. RPBE, without dispersion, has the same sign as r²SCAN+rVV10.", "zero_point_term_to_add_eV": {"r²SCAN+rVV10": -0.01}}, {"quantity": "reaction energy to the lowest product found", "definition": "The same equation's energy, to the lowest product of a separate search over sites and conformers, which was built by rule and relaxed by DFT. No path to that product was calculated. This case's series take this value. Its route or site, before it relaxed: the group's Si atom bridges to a Ge atom of the next dimer along the row, and what it loses takes that dimer's other atom. In it Ge15 is bonded to Si146, Ge27, Ge16 and Ge31; Ge16 is bonded to H148, Ge28, Ge32 and Ge15; Si146 is bonded to H149, Cl147, Ge11 and Ge15; H148 is bonded to Ge16.", "eV": {"r²SCAN+rVV10": -0.18, "HSE06-D3(BJ)": -0.1, "rev-vdW-DF2": 0.0, "RPBE": -0.04}, "agreement": "The slab's 3 methods with dispersion span 0.18 eV, or 100% of r²SCAN+rVV10's value. RPBE, without dispersion, has the same sign as r²SCAN+rVV10."}], "notes": ["The search met a form of the surface 0.04 eV below the one that it began from, and energies count from the lower. A state that doesn't share that form may be too high by about as much.", "The first search's path had its top at +1.38 eV from the surface before the step in r²SCAN+rVV10, and a saddle at which none of the step's bonds was clearly changing. So the search was repeated from another seed. That gave no path, so this record gives the first.", "No rate is given, since the barrier or the vibrations that were calculated don't support one."], "states": {"about": "All of these are r²SCAN+rVV10's, unless a key names another method. An atom's number is its place in the cell, and a bonded neighbour is any atom within about 1.3 times the sum of the covalent radii, which at a saddle can be a mere contact. Energies count from the surface before the step, with any arriving gas far away. An imaginary wavenumber is from DFT's curvature along a direction that the optimiser's model gave, so its size is a lower limit. Stiff vibrations are the harmonic ones above 1300 cm⁻¹, of the atoms around the reacting bonds alone. Bader's charges are left out where their basins were doubtful, and on a slab with covalent bonds between like atoms, where their signs can mislead. Löwdin's are on another scale, and are too positive by the electrons that their orbitals miss, as their mean shows. Atoms' moments are Hirshfeld's. A slab's gap and edges are those of the whole thin slab at its k-points, surface states and underside included, so they aren't the material's own. Those points omit Γ, so they can overstate even the slab's gap, and serve only to compare states. The dipole is the whole cell's, and is positive where its positive end is on top.", "in_order": [{"state": "the surface before the step", "is": "a minimum", "energy_eV": 0.0, "lengths_Å": {"H149–Ge10": 6.46, "Si146–Ge15": 4.94, "Si146–H149": 1.48}, "stiff_vibrations_per_cm": [2214, 2234], "bonded_neighbours_Å": {"Ge10": "Ge22 2.46, Ge26 2.46, Ge9 2.54", "Ge15": "Ge31 2.45, Ge27 2.46, Ge16 2.52", "Si146": "H149 1.48, H148 1.48, Cl147 2.08, Ge11 2.37", "H149": "Si146 1.48"}, "loewdin_charges_e": {"Ge10": 0.21, "Ge15": 0.2, "Si146": 0.67, "H149": -0.06, "mean of all atoms": 0.03}, "gap_eV": {"r²SCAN+rVV10": 0.68, "HSE06-D3(BJ)": 1.02}, "band_edges_from_the_vacuum_eV": {"r²SCAN+rVV10": {"highest_filled": -5.26, "lowest_empty": -4.58}, "HSE06-D3(BJ)": {"highest_filled": -5.36, "lowest_empty": -4.34}}, "dipole_e_Å": -0.27}, {"state": "the path's start", "is": "a minimum", "energy_eV": 1.37, "lengths_Å": {"H149–Ge10": 1.55, "Si146–Ge15": 4.32, "Si146–H149": 3.61}}, {"state": "the saddle", "is": "a saddle", "energy_eV": 1.38, "lengths_Å": {"H149–Ge10": 1.55, "Si146–Ge15": 3.94, "Si146–H149": 3.7}, "angles_deg": {"Si146–H149–Ge10": 120, "H149–Si146–Ge15": 111}, "imaginary_wavenumber_per_cm": 26, "stiff_vibrations_per_cm": [2007, 2193], "bonded_neighbours_Å": {"Ge10": "H149 1.55, Ge22 2.48, Ge26 2.48, Ge9 2.60", "Ge15": "Ge16 2.49, Ge27 2.50, Ge31 2.56", "Si146": "H148 1.49, Cl147 2.04, Ge11 2.32", "H149": "Ge10 1.55"}, "loewdin_charges_e": {"Ge10": 0.05, "Ge15": -0.1, "Si146": 0.62, "H149": -0.04, "mean of all atoms": 0.03}, "moments_muB": {"cell": 0.0, "Si146": -0.22}, "gap_eV": {"r²SCAN+rVV10": 0.26, "HSE06-D3(BJ)": 0.62}, "dipole_e_Å": -0.23}, {"state": "the path's end", "is": "a minimum", "energy_eV": 0.18, "lengths_Å": {"H149–Ge10": 1.54, "Si146–Ge15": 2.46, "Si146–H149": 4.76}, "stiff_vibrations_per_cm": [2039, 2143], "bonded_neighbours_Å": {"Ge10": "H149 1.54, Ge22 2.47, Ge26 2.48, Ge9 2.53", "Ge15": "Si146 2.46, Ge27 2.47, Ge16 2.52, Ge31 2.57", "Si146": "H148 1.49, Cl147 2.06, Ge11 2.45, Ge15 2.46", "H149": "Ge10 1.54"}, "loewdin_charges_e": {"Ge10": 0.09, "Ge15": -0.04, "Si146": 0.56, "H149": -0.01, "mean of all atoms": 0.03}, "moments_muB": {"cell": 0.0, "Ge16": -0.52, "Ge9": 0.52}, "gap_eV": {"r²SCAN+rVV10": 0.69, "HSE06-D3(BJ)": 1.0}, "dipole_e_Å": -0.43}]}, "structures": {"about": "Positions in Å of the reacting groups and the atoms that hold them, with the vacuum along +z. The slab is periodic in its plane, so two bonded atoms may be printed a cell apart. The minima and saddles are r²SCAN+rVV10's.", "the path's start": "Ge9 0.71 8.12 15.71; Ge10 3.26 8.13 15.25; Ge11 8.90 8.14 15.00; Ge15 8.67 12.18 15.56; Ge16 11.04 12.21 14.82; Ge22 3.92 6.04 14.08; Ge26 3.92 10.21 14.07; Ge27 8.21 10.31 13.94; Ge31 8.23 14.21 14.08; Si146 7.54 8.22 16.85; Cl147 6.62 6.55 17.56; H148 6.73 9.39 17.26; H149 3.94 8.14 16.65", "the saddle": "Ge9 0.71 8.12 15.71; Ge10 3.27 8.13 15.25; Ge11 8.90 8.18 15.00; Ge15 8.67 12.14 15.50; Ge16 11.06 12.20 14.82; Ge22 3.91 6.04 14.08; Ge26 3.93 10.20 14.07; Ge27 8.22 10.29 13.87; Ge31 8.22 14.22 14.09; Si146 7.61 8.60 16.88; Cl147 6.90 7.11 18.06; H148 6.58 9.68 16.87; H149 3.95 8.13 16.64", "the path's end": "Ge9 0.87 8.12 15.26; Ge10 3.40 8.13 15.19; Ge11 8.91 8.38 15.23; Ge15 8.85 11.97 15.22; Ge16 11.37 12.12 15.24; Ge22 3.94 6.00 14.05; Ge26 3.98 10.24 14.04; Ge27 8.28 10.16 13.64; Ge31 8.21 14.23 14.17; Si146 8.16 10.17 16.73; Cl147 8.64 10.18 18.74; H148 6.67 10.13 16.63; H149 3.85 8.13 16.66"}, "notes_on_the_results": {"doubts": ["A further relaxation, which began with an unpaired electron on each lone dangling bond, lowered the path's end by 0.12 eV in r²SCAN+rVV10, and the values use that form. The way to it wasn't calculated, and any other state with two such bonds may be too high by about as much.", "As relaxed, the path's start differs from the surface as it was built and described: it has gained 1 Ge–H bond and has lost 1 Si–H bond.", "The path's start lies 1.37 eV above the surface before the step. No path up to it was converged, so a higher saddle may lie there.", "At the path's start Si146–H149 parted already. No saddle was located for that, and one may lie higher.", "A rough scan along part of the path rose 0.45 eV above every state that is given. Scans can overshoot, but a higher saddle may have been missed.", "Another proposed path, which might be lower, came to nothing in DFT. A fragment took another site first.", "At the saddle none of the step's own bonds is clearly forming or breaking: each is either well beyond a bond's length or little changed by the unstable mode, in which Cl147 moves most. So it's either a very loose saddle or that of another motion on the way, such as a group's turning. Values that rest on it are this path's, and a better path may lie lower.", "The single point of the saddle has a force of 0.09 eV/Å, where the run that made its structure had 0.01. That run had no spin, and the single point has moments."]}, "run_times": ["relaxations with the learned potential PET-MAD and D3(BJ) (149 atoms): 33 s on 8 vCPUs (AMD EPYC).", "r²SCAN+rVV10 relaxation in our DFT code, with the learned potential PET-MAD choosing the steps, 18 runs (149 to 151 atoms): 127 to 1,258 s each on 16 vCPUs (AMD EPYC, Intel Xeon).", "r²SCAN+rVV10 single point in our DFT code, with a search for lower electronic states, 19 runs (149 atoms): 231 to 1,362 s each on 16 vCPUs (AMD EPYC, Intel Xeon, Intel Xeon 6975P-C).", "search for the step's paths with the learned potential PET-MAD and D3(BJ), 2 runs (149 atoms): 7,795 to 9,219 s each on 16 vCPUs (AMD EPYC).", "r²SCAN+rVV10 search for saddles and their ends in our DFT code, with the learned potential PET-MAD choosing the steps, 4 runs (149 atoms): 3,864 to 47,066 s each on 16 vCPUs (AMD EPYC, Intel Xeon).", "a run of our DFT code that needed more memory (149 atoms): 1,223 s on 16 vCPUs (Intel Xeon).", "r²SCAN+rVV10 search for saddles and their ends in our DFT code, with the learned potential PET-MAD choosing the steps (149 atoms): 42,439 s on 32 vCPUs (Intel Xeon).", "rev-vdW-DF2 single point in our DFT code, with a search for lower electronic states, 3 runs (149 atoms): 252 to 1,006 s each on 16 vCPUs (Intel Xeon).", "RPBE single point in our DFT code, with a search for lower electronic states, 3 runs (149 atoms): 218 to 322 s each on 16 vCPUs (AMD EPYC, Intel Xeon).", "HSE06-D3(BJ) single point in our DFT code, with a search for lower electronic states, 3 runs (149 atoms): 40 to 43 s each on one H100.", "rev-vdW-DF2 single points on 2 structures in our DFT code, with a search for lower electronic states (149 atoms): 1,437 s on 16 vCPUs (AMD EPYC 9755).", "RPBE single points on 2 structures in our DFT code, with a search for lower electronic states (149 atoms): 3,060 s on 16 vCPUs (Intel Xeon).", "HSE06-D3(BJ) single points on 2 structures in our DFT code, with a search for lower electronic states (149 atoms): 87 s on one H100.", "r²SCAN+rVV10 force constants by finite differences in our DFT code, 5 runs (149 atoms): 2,262 to 10,027 s each on 16 vCPUs (AMD EPYC, Intel Xeon, Intel Xeon 6975P-C).", "search for the lowest product with the learned potential PET-MAD and D3(BJ) (149 atoms): 615 s on 16 vCPUs (AMD EPYC)."]}